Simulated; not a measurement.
{"formula": "BaO", "space_group": "P6_3/mmc", "property": "refractive index and optical absorption", "method": {"name": "r²SCAN by independent particles, moved to HSE06's gap, without excitons, local fields, phonons or spin–orbit coupling", "program": "dft", "known_error": "In our tests on 54 crystals with direct gaps over 1.2 eV, it missed the refractive index measured below the gap by 3% on average, while Abbe numbers were about a quarter too high, and absorption near the edge was often only half the measured."}, "notes": ["The onsets share the error of HSE06's gap. In our tests on 150 semiconductors to which it gave 1 to 4 eV, HSE06 missed the measured gap by 0.3 eV on average, and was up to about 1 eV too narrow in ionic ones.", "The remaining notes are on the crystal's structure and ground state.", "The gap in r²SCAN is typically 20 to 30% too narrow, by our tests."], "caution": "Some of these results are doubtful; see the notes after them.", "structure": {"cell": {"a": 3.865, "c": 52.048}, "sites": [["Ba", "2a", 0, 0, 0], ["Ba", "2c", "1/3", "2/3", 0.25], ["Ba", "4e", 0, 0, 0.1252], ["Ba", "4f", "1/3", "2/3", 0.0626], ["Ba", "4f", "1/3", "2/3", 0.6874], ["O", "4e", 0, 0, 0.2184], ["O", "4f", "1/3", "2/3", 0.1563], ["O", "4f", "1/3", "2/3", 0.531], ["O", "4f", "1/3", "2/3", 0.5942]], "relaxed_in": "r²SCAN", "starting_structure": "a calculated one from the Materials Project"}, "values": {"refractive_index_at_long_wavelengths": 1.95, "electronic_permittivity": 3.81, "refractive_index_at_589_nm": 2.0, "refractive_index_at_589_nm_by_polarisation": {"across c": 2.0, "along c": 2.01}, "birefringence_at_long_wavelengths": 0.003, "birefringence_at_589_nm": 0.008, "abbe_number": 26, "onset_of_direct_absorption_at_1_per_μm_eV": 3.74, "onset_above_band_gap_eV": 0.07, "onset_of_direct_absorption_at_10_per_μm_eV": 4.63, "direct_absorption_at_589_nm_per_μm": 0, "efficiency_of_an_ideal_solar_cell_0.5_μm_thick_by_direct_absorption_percent": 0.4}, "measured": ["Measured on BaO (Fm-3m): electronic permittivity 3.83.", "Measured on BaO (Fm-3m): electronic permittivity 4 (square of refractive index).", "Measured on BaO (rock-salt, Fm-3m): refractive index 1.98 (at 589 nm).", "Measured on BaO (cubic, Fm-3m): refractive index 1.9841 (single crystal, at 589 nm, 298 K).", "Measured on BaO (Fm-3m): refractive index 1.98 (at 589 nm, made by fusion).", "Measured on BaO (Fm-3m): refractive index 1.98 (at 589.3 nm, 293 K)."], "ground_state": {"method": "r²SCAN", "program": "dft", "energy_above_hull_meV_per_atom": 10, "magnetic_order": "none"}, "notes_on_the_results": {"notes": ["Every transition is moved up by 0.94 eV, which makes the least direct gap 3.69 eV, as in HSE06. That is also its band gap, to within 0.02 eV.", "The transition across r²SCAN's least direct gap, at M, is weak: its Kane energy 2|p|²/m is 0.27 eV, as a mean over polarisations (0.00 across c and 0.80 along c). No transition at that point up to 3.0 eV higher has a mean Kane energy of 1 eV.", "Some polarisation reaches 1 per μm at 3.70 eV, and at 3.82 eV all of them do, a spread of 0.12 eV. By axis, it is first reached at 3.82 eV across c and 3.70 eV along c.", "Up to 11 eV, the mean ε₂, smoothed, has a peak of 5.3 at 9.2 eV.", "Spin–orbit coupling, which is left out, narrows the band gap by 0.05 eV, and may move the onsets by as much.", "The remaining notes are on the crystal's structure and ground state.", "The crystal's relaxation began in space group Cmcm with 32 atoms in the primitive cell, and ended within 0.03 Å of the higher symmetry of space group P6_3/mmc.", "The crystal lies 10 meV per atom above another structure of this formula, a measured one (COD 9008599) in space group Fm-3m."]}, "run_times": {"this_property": ["HSE06 single point with band energies (32 atoms, 27 k-points, bands at 7 k-points): 52 s on 32 vCPUs (AMD EPYC).", "r²SCAN single point with independent-particle optics, 2 runs (32 atoms, 49 k-points): 32 s (1 k-point for the optics, 139 empty bands) and 43 min (208 empty bands) on 16 vCPUs (AMD EPYC).", "Together these used 12 vCPU-hours."]}}